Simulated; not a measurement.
{"formula": "MnNi2ZnN", "space_group": "P4/mmm", "property": "Bader charges", "method": {"name": "r²SCAN, with Bader's analysis of the density", "program": "our DFT code", "known_error": "In our tests on over 100 crystals, our DFT code's and VASP's mean charges of an element differed by 0.01 e in the median, and by about 0.3 e at most, in perchlorates, where our DFT code's match a calculation with all the electrons."}, "notes": ["A Bader charge is not an oxidation state: in a salt it's usually smaller, and in an alloy it also counts how the atoms share the space.", "Our own script averages the atoms' charges, and gives any maximum of the density on a bond between two like atoms of a non-metal or metalloid to those atoms.", "Electrons between the atoms, as in an electride, count as an atom's unless the density has a maximum there.", "The remaining notes are on the crystal's structure and ground state.", "r²SCAN can give a metal moments that are too large, or that the real one lacks, and can choose the wrong order."], "values": {"mean_charges_e": {"Mn": 0.9, "Ni": 0.21, "Zn": 0.06, "N": -1.38}, "mean_basin_volumes_Å3": {"Mn": 10.4, "Ni": 11.3, "Zn": 13.6, "N": 8.2}}, "structure": {"cell": {"a": 3.798, "c": 3.797}, "sites": [["Mn", "1a", 0, 0, 0], ["Ni", "2e", 0, 0.5, 0.5], ["Zn", "1c", 0.5, 0.5, 0], ["N", "1b", 0, 0, 0.5]], "relaxed_in": "r²SCAN", "starting_structure": "a calculated one from the Alexandria database"}, "ground_state": {"method": "r²SCAN", "program": "our DFT code", "energy_above_hull_meV_per_atom": 82, "magnetic_order": "antiferromagnetic"}, "run_times": {"this_property": ["Our DFT code, r²SCAN single point with Bader charges (10 atoms, 784 k-points, spin-polarised): 44 s on 4 vCPUs (AMD EPYC)."]}}